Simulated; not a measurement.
{"formula": "NiZrF6", "space_group": "Fm-3m", "property": "magnetic ordering temperature, exchange couplings and magnons", "method": {"name": "r²SCAN+U (U = 2.4 eV on Ni) fit to collinear orders' energies, with a classical Monte Carlo", "program": "The DFT code and UppASD 6.0.2", "known_error": "On oxides and fluorides with a U it was mostly too low, and came within a quarter of the measured ordering temperature for 7 of 9 in our first test but only 1 of 11 in a second, where it gave 0.1 to 2 times the measured one, and it was far too high for a ferromagnetic iodide."}, "notes": ["The couplings are from the energies of collinear orders, with the relaxed crystal held. 10 runs were made, in cells of up to 32 atoms. The k-meshes have 16 to 36 points.", "The magnons are from linear spin-wave theory without anisotropy.", "The Curie–Weiss temperature is much rougher than an ordering temperature, and can have the wrong sign where couplings compete.", "A coupling's neighbours are the number of such pairs that an atom of its first site has, on average.", "With the same couplings, quantum spins S would have mean-field and Curie–Weiss temperatures (S + 1)/S times as large as these classical ones.", "With a U the couplings and magnons may still be too strong. Classical spins order too low, which can hide that in the temperature.", "The remaining notes are on the crystal's structure and ground state.", "In our tests on five chlorides and bromides, the gap in r²SCAN with a U was up to 1.5 eV too narrow. We have tested no fluoride, whose gap may be several eV too narrow.", "r²SCAN+U can choose the wrong magnetic order, or give one to a crystal that really has none."], "structure": {"cell": {"a": 8.011}, "sites": [["Ni", "4a", 0, 0, 0], ["Zr", "4b", 0.5, 0.5, 0.5], ["F", "24e", 0.249, 0, 0]], "relaxed_in": "r²SCAN+U (U = 2.4 eV on Ni)", "starting_structure": "a calculated one from the Materials Project"}, "values": {"neel_temperature_K": 5.4, "mean_field_temperature_K": 7.3, "curie_weiss_temperature_K": -8.5, "model_keeps_the_order": true, "magnon_bandwidth_meV": 2.0, "fastest_magnon_speed_km_per_s": 1.4, "mean_spins_with_what_they_induce_μB": {"Ni": 2.0}, "chief_couplings": [{"pair": "Ni–Ni", "distance_Å": 5.66, "neighbours": 12, "spins": "half opposed", "J_meV": -0.03}, {"pair": "Ni–Ni", "distance_Å": 8.01, "neighbours": 6, "spins": "opposed", "J_meV": -0.31}]}, "ground_state": {"method": "r²SCAN+U", "program": "dft", "energy_above_hull_meV_per_atom": 23, "magnetic_order": "antiferromagnetic"}, "notes_on_the_results": {"notes": ["They are fitted to E = −Σ J e·e over pairs of unit vectors, so a positive J favours parallel spins. There are 2 couplings, out to 8.0 Å, which take in those of longer bonds. The fit misses the energies by 0.00 meV per spin, where those energies span 2.0 meV per spin.", "All of one atom's couplings add up to: Ni +1.88 meV. In such a sum each counts as positive where it favours this order. In the model, parallel spins lie 2.0 meV per spin above this order, with the structure held.", "In the model this order is stable against every small turn, so no spiral, canting or other order lies lower."]}, "run_times": {"this_property": ["r²SCAN+U single point, 8 runs (spin-polarised): from 9 s (16 atoms, 32 k-points) to 32 s (32 atoms, 16 k-points) on 4 vCPUs (AMD EPYC), summing to 2.3 min.", "r²SCAN+U single point, 2 runs (32 atoms, 16 k-points, spin-polarised): 9 to 12 s each on 16 vCPUs (AMD EPYC).", "UppASD, classical Heisenberg Monte Carlo temperature scan with the model's ground state and spin waves (2 spins and 18 couplings per cell, supercells of some thousands of spins): 21 s on 16 vCPUs (AMD EPYC).", "Together these used 20 vCPU-minutes."]}}